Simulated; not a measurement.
{"material": "Sr in Cu", "family": "solutes and stacking faults in copper", "design": {"metal": "Cu", "solute": "Sr"}, "subject": "A solute's effect on the intrinsic stacking fault of an fcc metal", "method": "The DFT code: r²SCAN with PAW at 420 eV and Gaussian smearing of 0.2 eV, extrapolated to none. Periodic stacks of six close-packed layers of four atoms, with and without an intrinsic fault, have their atoms relaxed in a fixed cell, on a mesh of 15×15×5 k-points, or 17×17×6 in Cu. A solute's volume comes from the stress in a cube of 108 atoms, which the learned potential PET-OMat relaxes first. It has 6×6×6 k-points, or 3×3×3 where a solute off centre leaves too little symmetry, which moved three solutes' volumes by 0.3 to 0.8 Å³. Solutes from Ti to Co, Nb to Ru and Ta to Os are given a starting spin. If PET-OMat finds that a rattle lowers any stack with the solute, all four start from its rattled minima. Those stacks, and the ones with spin in Ag or Au, have 11×11×4 k-points, or 13×13×5 in Cu. Those with Fe or Co have 9×9×3, which moved their unrelaxed slopes by under 0.2 mJ/m². They are also relaxed from four random fillings of that atom's d shell, and the lowest state counts.", "check_against_measurements": {"summary": "Six pure metals' faults were compared with the medians of electron microscopy's values (among them Cockayne 1971, Stobbs 1971, Jenkins 1972, Carter 1977, Mills 1989 and Balk 2001), and the ratio between two of them was about 30% off. Five solutes' slopes were 1.6 mJ/m² off for each at.%, against 2.7 for predicting no change: Sn in Ag (Ruff 1967), and in Cu, where ours were all steeper, Al (Carter 1977 and others), Mn (Phil. Mag. A 56, 161, 1987), Zn (Howie 1961) and Ge (J. Phys. Soc. Japan 18 Suppl. II, 118, 1963), the last two being single alloys of 8 to 10 at.% that we set against other studies' pure Cu. A sixth, Mg in Al (Kritzinger 1967), whose measured change is within its own error, was missed by 36. Those slopes took the pure metal as the zero. After tests in thicker stacks the third layer replaced it, and the same five are then 0.95 mJ/m² off, which is no fresh test. Differences between solutes were tested only within Cu, while nothing checks a solute in Au or the added volume.", "properties": {"slope of the stacking-fault energy": {"bar": "missed, with an error of 1.6 mJ/m² on five solutes in Cu and Ag, which is just at the bar and beats the 2.7 of predicting no change, though counting an imprecise measurement in Al would make both about 15, and the slope's zero has since been changed", "least_change_taken_as_resolved": "2.4 mJ/m² per at.%"}}}, "limits": "All is at 0 K. The solute takes the place of a metal atom and lies at random, so it doesn't gather at the fault, and whether it would dissolve or precipitate isn't tested. Each solute has six images of itself two bond lengths away in its layer, with their spins parallel. The third layer is the slope's zero, which leaves out whatever the solute does from afar, as by swelling the lattice. For six solutes in Cu, five of them picked since their third layer lay far from the pure metal's value, stacks of twelve layers gave slopes within 1.0 mJ/m² of these with their own farthest layer as the zero, and within 2.6 with the pure metal as the zero. All four slopes that were checked in Cu were 0.4 to 1.2 mJ/m² too negative, so the sign of a slope smaller than that is unsure. Lower states are sought only in the stacks with Fe or Co, from four other starts, which may miss one. Any other cell with spin starts from one state.", "values": [{"property": "volume that one dissolved atom adds", "value": 20.6, "unit": "Å³"}, {"property": "stacking-fault energy of the pure metal", "value": 51.074, "unit": "mJ/m²"}, {"property": "slope of the stacking-fault energy", "value": -5.458, "unit": "mJ/m² per at.%"}], "report": "Cu is fcc here, with a = 3.577 Å and a bulk modulus of 163 GPa.\nIn the grain, Sr (in place of one Cu, 12 neighbours at 2.72 Å and the next at 3.56) changes the volume by +20.60 Å³, or +180% of one Cu atom's. The learned potential PET-OMat relaxed that cell, and r²SCAN's forces on it were too small to ask for a further step.\nAt 0 K, the intrinsic stacking fault of pure Cu costs 51.1 mJ/m². With Sr as a quarter of the first, second or third layer from the fault, it costs -4.3, 32.3 or 48.1. In so thin a stack the solute's images can shift all three alike, so the third is taken as the zero. A random solution has the first two's differences from it on both sides of the fault, so each at.% changes the fault's energy by -5.46 mJ/m².", "cells": [{"cell": "clean grain", "dft_version": "0.2.0", "k_mesh": [6, 6, 6], "energy_eV": -716173.368090774, "stress_GPa": [[-0.0239, 0.0, -0.0], [0.0, -0.0239, -0.0], [-0.0, -0.0, -0.0239]], "total_site_moment_bohr_magnetons": 0.0, "start_made_by": "the ideal lattice", "start_angstrom": {"symbols": ["Cu", "Cu", "Cu", "Cu", "Cu", "Cu", "Cu", "Cu", "Cu", "Cu", "Cu", "Cu", "Cu", "Cu", "Cu", "Cu", "Cu", "Cu", "Cu", "Cu", "Cu", "Cu", "Cu", "Cu", "Cu", "Cu", "Cu", "Cu", "Cu", "Cu", "Cu", "Cu", "Cu", "Cu", "Cu", "Cu", "Cu", "Cu", "Cu", "Cu", "Cu", "Cu", "Cu", "Cu", "Cu", "Cu", "Cu", "Cu", "Cu", "Cu", "Cu", "Cu", "Cu", "Cu", "Cu", "Cu", "Cu", "Cu", "Cu", "Cu", "Cu", "Cu", "Cu", "Cu", "Cu", "Cu", "Cu", "Cu", "Cu", "Cu", "Cu", "Cu", "Cu", "Cu", "Cu", "Cu", "Cu", "Cu", "Cu", "Cu", "Cu", "Cu", "Cu", "Cu", "Cu", "Cu", "Cu", "Cu", "Cu", "Cu", "Cu", "Cu", "Cu", "Cu", "Cu", "Cu", "Cu", "Cu", "Cu", "Cu", "Cu", "Cu", "Cu", "Cu", "Cu", "Cu", "Cu", "Cu"], "cell": [[10.7304, 0.0, 0.0], [0.0, 10.7304, 0.0], [0.0, 0.0, 10.7304]], "positions": [[0.0, 0.0, 0.0], [0.0, 1.7884, 1.7884], [1.7884, 0.0, 1.7884], [1.7884, 1.7884, 0.0], [0.0, 0.0, 3.5768], [0.0, 1.7884, 5.3652], [1.7884, 0.0, 5.3652], [1.7884, 1.7884, 3.5768], [0.0, 0.0, 7.1536], [0.0, 1.7884, 8.942], [1.7884, 0.0, 8.942], [1.7884, 1.7884, 7.1536], [0.0, 3.5768, 0.0], [0.0, 5.3652, 1.7884], [1.7884, 3.5768, 1.7884], [1.7884, 5.3652, 0.0], [0.0, 3.5768, 3.5768], [0.0, 5.3652, 5.3652], [1.7884, 3.5768, 5.3652], [1.7884, 5.3652, 3.5768], [0.0, 3.5768, 7.1536], [0.0, 5.3652, 8.942], [1.7884, 3.5768, 8.942], [1.7884, 5.3652, 7.1536], [0.0, 7.1536, 0.0], [0.0, 8.942, 1.7884], [1.7884, 7.1536, 1.7884], [1.7884, 8.942, 0.0], [0.0, 7.1536, 3.5768], [0.0, 8.942, 5.3652], [1.7884, 7.1536, 5.3652], [1.7884, 8.942, 3.5768], [0.0, 7.1536, 7.1536], [0.0, 8.942, 8.942], [1.7884, 7.1536, 8.942], [1.7884, 8.942, 7.1536], [3.5768, 0.0, 0.0], [3.5768, 1.7884, 1.7884], [5.3652, 0.0, 1.7884], [5.3652, 1.7884, 0.0], [3.5768, 0.0, 3.5768], [3.5768, 1.7884, 5.3652], [5.3652, 0.0, 5.3652], [5.3652, 1.7884, 3.5768], [3.5768, 0.0, 7.1536], [3.5768, 1.7884, 8.942], [5.3652, 0.0, 8.942], [5.3652, 1.7884, 7.1536], [3.5768, 3.5768, 0.0], [3.5768, 5.3652, 1.7884], [5.3652, 3.5768, 1.7884], [5.3652, 5.3652, 0.0], [3.5768, 3.5768, 3.5768], [3.5768, 5.3652, 5.3652], [5.3652, 3.5768, 5.3652], [5.3652, 5.3652, 3.5768], [3.5768, 3.5768, 7.1536], [3.5768, 5.3652, 8.942], [5.3652, 3.5768, 8.942], [5.3652, 5.3652, 7.1536], [3.5768, 7.1536, 0.0], [3.5768, 8.942, 1.7884], [5.3652, 7.1536, 1.7884], [5.3652, 8.942, 0.0], [3.5768, 7.1536, 3.5768], [3.5768, 8.942, 5.3652], [5.3652, 7.1536, 5.3652], [5.3652, 8.942, 3.5768], [3.5768, 7.1536, 7.1536], [3.5768, 8.942, 8.942], [5.3652, 7.1536, 8.942], [5.3652, 8.942, 7.1536], [7.1536, 0.0, 0.0], [7.1536, 1.7884, 1.7884], [8.942, 0.0, 1.7884], [8.942, 1.7884, 0.0], [7.1536, 0.0, 3.5768], [7.1536, 1.7884, 5.3652], [8.942, 0.0, 5.3652], [8.942, 1.7884, 3.5768], [7.1536, 0.0, 7.1536], [7.1536, 1.7884, 8.942], [8.942, 0.0, 8.942], [8.942, 1.7884, 7.1536], [7.1536, 3.5768, 0.0], [7.1536, 5.3652, 1.7884], [8.942, 3.5768, 1.7884], [8.942, 5.3652, 0.0], [7.1536, 3.5768, 3.5768], [7.1536, 5.3652, 5.3652], [8.942, 3.5768, 5.3652], [8.942, 5.3652, 3.5768], [7.1536, 3.5768, 7.1536], [7.1536, 5.3652, 8.942], [8.942, 3.5768, 8.942], [8.942, 5.3652, 7.1536], [7.1536, 7.1536, 0.0], [7.1536, 8.942, 1.7884], [8.942, 7.1536, 1.7884], [8.942, 8.942, 0.0], [7.1536, 7.1536, 3.5768], [7.1536, 8.942, 5.3652], [8.942, 7.1536, 5.3652], [8.942, 8.942, 3.5768], [7.1536, 7.1536, 7.1536], [7.1536, 8.942, 8.942], [8.942, 7.1536, 8.942], [8.942, 8.942, 7.1536]]}, "relaxed_by_dft_angstrom": {"symbols": ["Cu", "Cu", "Cu", "Cu", "Cu", "Cu", "Cu", "Cu", "Cu", "Cu", "Cu", "Cu", "Cu", "Cu", "Cu", "Cu", "Cu", "Cu", "Cu", "Cu", "Cu", "Cu", "Cu", "Cu", "Cu", "Cu", "Cu", "Cu", "Cu", "Cu", "Cu", "Cu", "Cu", "Cu", "Cu", "Cu", "Cu", "Cu", "Cu", "Cu", "Cu", "Cu", "Cu", "Cu", "Cu", "Cu", "Cu", "Cu", "Cu", "Cu", "Cu", "Cu", "Cu", "Cu", "Cu", "Cu", "Cu", "Cu", "Cu", "Cu", "Cu", "Cu", "Cu", "Cu", "Cu", "Cu", "Cu", "Cu", "Cu", "Cu", "Cu", "Cu", "Cu", "Cu", "Cu", "Cu", "Cu", "Cu", "Cu", "Cu", "Cu", "Cu", "Cu", "Cu", "Cu", "Cu", "Cu", "Cu", "Cu", "Cu", "Cu", "Cu", "Cu", "Cu", "Cu", "Cu", "Cu", "Cu", "Cu", "Cu", "Cu", "Cu", "Cu", "Cu", "Cu", "Cu", "Cu", "Cu"], "cell": [[10.7304, 0.0, 0.0], [0.0, 10.7304, 0.0], [0.0, 0.0, 10.7304]], "positions": [[-0.0, -0.0, -0.0], [-0.0, 1.7884, 1.7884], [1.7884, -0.0, 1.7884], [1.7884, 1.7884, -0.0], [-0.0, -0.0, 3.5768], [-0.0, 1.7884, 5.3652], [1.7884, -0.0, 5.3652], [1.7884, 1.7884, 3.5768], [-0.0, -0.0, 7.1536], [-0.0, 1.7884, 8.942], [1.7884, -0.0, 8.942], [1.7884, 1.7884, 7.1536], [-0.0, 3.5768, -0.0], [-0.0, 5.3652, 1.7884], [1.7884, 3.5768, 1.7884], [1.7884, 5.3652, -0.0], [-0.0, 3.5768, 3.5768], [-0.0, 5.3652, 5.3652], [1.7884, 3.5768, 5.3652], [1.7884, 5.3652, 3.5768], [-0.0, 3.5768, 7.1536], [-0.0, 5.3652, 8.942], [1.7884, 3.5768, 8.942], [1.7884, 5.3652, 7.1536], [-0.0, 7.1536, -0.0], [-0.0, 8.942, 1.7884], [1.7884, 7.1536, 1.7884], [1.7884, 8.942, -0.0], [-0.0, 7.1536, 3.5768], [-0.0, 8.942, 5.3652], [1.7884, 7.1536, 5.3652], [1.7884, 8.942, 3.5768], [-0.0, 7.1536, 7.1536], [-0.0, 8.942, 8.942], [1.7884, 7.1536, 8.942], [1.7884, 8.942, 7.1536], [3.5768, -0.0, -0.0], [3.5768, 1.7884, 1.7884], [5.3652, -0.0, 1.7884], [5.3652, 1.7884, -0.0], [3.5768, -0.0, 3.5768], [3.5768, 1.7884, 5.3652], [5.3652, -0.0, 5.3652], [5.3652, 1.7884, 3.5768], [3.5768, -0.0, 7.1536], [3.5768, 1.7884, 8.942], [5.3652, -0.0, 8.942], [5.3652, 1.7884, 7.1536], [3.5768, 3.5768, -0.0], [3.5768, 5.3652, 1.7884], [5.3652, 3.5768, 1.7884], [5.3652, 5.3652, -0.0], [3.5768, 3.5768, 3.5768], [3.5768, 5.3652, 5.3652], [5.3652, 3.5768, 5.3652], [5.3652, 5.3652, 3.5768], [3.5768, 3.5768, 7.1536], [3.5768, 5.3652, 8.942], [5.3652, 3.5768, 8.942], [5.3652, 5.3652, 7.1536], [3.5768, 7.1536, -0.0], [3.5768, 8.942, 1.7884], [5.3652, 7.1536, 1.7884], [5.3652, 8.942, -0.0], [3.5768, 7.1536, 3.5768], [3.5768, 8.942, 5.3652], [5.3652, 7.1536, 5.3652], [5.3652, 8.942, 3.5768], [3.5768, 7.1536, 7.1536], [3.5768, 8.942, 8.942], [5.3652, 7.1536, 8.942], [5.3652, 8.942, 7.1536], [7.1536, -0.0, -0.0], [7.1536, 1.7884, 1.7884], [8.942, -0.0, 1.7884], [8.942, 1.7884, -0.0], [7.1536, -0.0, 3.5768], [7.1536, 1.7884, 5.3652], [8.942, -0.0, 5.3652], [8.942, 1.7884, 3.5768], [7.1536, -0.0, 7.1536], [7.1536, 1.7884, 8.942], [8.942, -0.0, 8.942], [8.942, 1.7884, 7.1536], [7.1536, 3.5768, -0.0], [7.1536, 5.3652, 1.7884], [8.942, 3.5768, 1.7884], [8.942, 5.3652, -0.0], [7.1536, 3.5768, 3.5768], [7.1536, 5.3652, 5.3652], [8.942, 3.5768, 5.3652], [8.942, 5.3652, 3.5768], [7.1536, 3.5768, 7.1536], [7.1536, 5.3652, 8.942], [8.942, 3.5768, 8.942], [8.942, 5.3652, 7.1536], [7.1536, 7.1536, -0.0], [7.1536, 8.942, 1.7884], [8.942, 7.1536, 1.7884], [8.942, 8.942, -0.0], [7.1536, 7.1536, 3.5768], [7.1536, 8.942, 5.3652], [8.942, 7.1536, 5.3652], [8.942, 8.942, 3.5768], [7.1536, 7.1536, 7.1536], [7.1536, 8.942, 8.942], [8.942, 7.1536, 8.942], [8.942, 8.942, 7.1536]]}}, {"cell": "grain with one Sr", "site": "in place of one Cu, 12 neighbours at 2.72 Å and the next at 3.56", "energy_from_the_grain_eV": 0.0, "k_mesh": [6, 6, 6], "energy_eV": -713094.3756440559, "stress_GPa": [[-2.745, -0.0, 0.0], [-0.0, -2.745, -0.0], [0.0, -0.0, -2.745]], "total_site_moment_bohr_magnetons": 0.0, "start_made_by": "relaxation in the learned potential PET-OMat", "start_angstrom": {"symbols": ["Sr", "Cu", "Cu", "Cu", "Cu", "Cu", "Cu", "Cu", "Cu", "Cu", "Cu", "Cu", "Cu", "Cu", "Cu", "Cu", "Cu", "Cu", "Cu", "Cu", "Cu", "Cu", "Cu", "Cu", "Cu", "Cu", "Cu", "Cu", "Cu", "Cu", "Cu", "Cu", "Cu", "Cu", "Cu", "Cu", "Cu", "Cu", "Cu", "Cu", "Cu", "Cu", "Cu", "Cu", "Cu", "Cu", "Cu", "Cu", "Cu", "Cu", "Cu", "Cu", "Cu", "Cu", "Cu", "Cu", "Cu", "Cu", "Cu", "Cu", "Cu", "Cu", "Cu", "Cu", "Cu", "Cu", "Cu", "Cu", "Cu", "Cu", "Cu", "Cu", "Cu", "Cu", "Cu", "Cu", "Cu", "Cu", "Cu", "Cu", "Cu", "Cu", "Cu", "Cu", "Cu", "Cu", "Cu", "Cu", "Cu", "Cu", "Cu", "Cu", "Cu", "Cu", "Cu", "Cu", "Cu", "Cu", "Cu", "Cu", "Cu", "Cu", "Cu", "Cu", "Cu", "Cu", "Cu", "Cu"], "cell": [[10.7304, 0.0, 0.0], [0.0, 10.7304, 0.0], [0.0, 0.0, 10.7304]], "positions": [[0.001142, 0.002503, 0.005775], [0.001142, 1.923469, 1.926741], [1.922108, 0.002503, 1.926741], [1.922108, 1.923469, 0.005775], [0.001142, 0.002503, 3.560857], [0.001142, 1.789141, 5.370975], [1.78778, 0.002503, 5.370975], [1.80871, 1.810072, 3.612221], [0.001142, 0.002503, 7.181093], [0.001142, 1.923469, 8.815209], [1.922108, 0.002503, 8.815209], [1.80871, 1.810072, 7.129729], [0.001142, 3.557585, 0.005775], [0.001142, 5.367703, 1.792413], [1.80871, 3.608949, 1.813344], [1.78778, 5.367703, 0.005775], [0.001142, 3.632177, 3.635449], [0.001142, 5.367703, 5.370975], [1.803532, 3.58923, 5.370975], [1.803532, 5.367703, 3.592502], [0.001142, 3.632177, 7.106501], [0.001142, 5.367703, 8.949537], [1.80871, 3.608949, 8.928606], [1.803532, 5.367703, 7.149448], [0.001142, 7.177821, 0.005775], [0.001142, 8.811937, 1.926741], [1.80871, 7.126457, 1.813344], [1.922108, 8.811937, 0.005775], [0.001142, 7.103229, 3.635449], [0.001142, 8.946265, 5.370975], [1.803532, 7.146176, 5.370975], [1.80871, 8.925334, 3.612221], [0.001142, 7.103229, 7.106501], [0.001142, 8.811937, 8.815209], [1.80871, 7.126457, 8.928606], [1.80871, 8.925334, 7.129729], [3.556224, 0.002503, 0.005775], [3.607588, 1.810072, 1.813344], [5.366342, 0.002503, 1.792413], [5.366342, 1.789141, 0.005775], [3.630816, 0.002503, 3.635449], [3.587868, 1.804894, 5.370975], [5.366342, 0.002503, 5.370975], [5.366342, 1.804894, 3.592502], [3.630816, 0.002503, 7.106501], [3.607588, 1.810072, 8.928606], [5.366342, 0.002503, 8.949537], [5.366342, 1.804894, 7.149448], [3.630816, 3.632177, 0.005775], [3.587868, 5.367703, 1.808166], [5.366342, 3.58923, 1.808166], [5.366342, 5.367703, 0.005775], [3.587764, 3.589125, 3.592397], [3.586889, 5.367703, 5.370975], [5.366342, 3.588251, 5.370975], [5.366342, 5.367703, 3.591523], [3.587764, 3.589125, 7.149553], [3.587868, 5.367703, 8.933785], [5.366342, 3.58923, 8.933785], [5.366342, 5.367703, 7.150427], [3.630816, 7.103229, 0.005775], [3.607588, 8.925334, 1.813344], [5.366342, 7.146176, 1.808166], [5.366342, 8.946265, 0.005775], [3.587764, 7.146281, 3.592397], [3.587868, 8.930513, 5.370975], [5.366342, 7.147155, 5.370975], [5.366342, 8.930513, 3.592502], [3.587764, 7.146281, 7.149553], [3.607588, 8.925334, 8.928606], [5.366342, 7.146176, 8.933785], [5.366342, 8.930513, 7.149448], [7.17646, 0.002503, 0.005775], [7.125095, 1.810072, 1.813344], [8.810576, 0.002503, 1.926741], [8.810576, 1.923469, 0.005775], [7.101867, 0.002503, 3.635449], [7.144815, 1.804894, 5.370975], [8.944903, 0.002503, 5.370975], [8.923973, 1.810072, 3.612221], [7.101867, 0.002503, 7.106501], [7.125095, 1.810072, 8.928606], [8.810576, 0.002503, 8.815209], [8.923973, 1.810072, 7.129729], [7.101867, 3.632177, 0.005775], [7.144815, 5.367703, 1.808166], [8.923973, 3.608949, 1.813344], [8.944903, 5.367703, 0.005775], [7.144919, 3.589125, 3.592397], [7.145794, 5.367703, 5.370975], [8.929151, 3.58923, 5.370975], [8.929151, 5.367703, 3.592502], [7.144919, 3.589125, 7.149553], [7.144815, 5.367703, 8.933785], [8.923973, 3.608949, 8.928606], [8.929151, 5.367703, 7.149448], [7.101867, 7.103229, 0.005775], [7.125095, 8.925334, 1.813344], [8.923973, 7.126457, 1.813344], [8.810576, 8.811937, 0.005775], [7.144919, 7.146281, 3.592397], [7.144815, 8.930513, 5.370975], [8.929151, 7.146176, 5.370975], [8.923973, 8.925334, 3.612221], [7.144919, 7.146281, 7.149553], [7.125095, 8.925334, 8.928606], [8.923973, 7.126457, 8.928606], [8.923973, 8.925334, 7.129729]]}, "relaxed_by_dft_angstrom": {"symbols": ["Sr", "Cu", "Cu", "Cu", "Cu", "Cu", "Cu", "Cu", "Cu", "Cu", "Cu", "Cu", "Cu", "Cu", "Cu", "Cu", "Cu", "Cu", "Cu", "Cu", "Cu", "Cu", "Cu", "Cu", "Cu", "Cu", "Cu", "Cu", "Cu", "Cu", "Cu", "Cu", "Cu", "Cu", "Cu", "Cu", "Cu", "Cu", "Cu", "Cu", "Cu", "Cu", "Cu", "Cu", "Cu", "Cu", "Cu", "Cu", "Cu", "Cu", "Cu", "Cu", "Cu", "Cu", "Cu", "Cu", "Cu", "Cu", "Cu", "Cu", "Cu", "Cu", "Cu", "Cu", "Cu", "Cu", "Cu", "Cu", "Cu", "Cu", "Cu", "Cu", "Cu", "Cu", "Cu", "Cu", "Cu", "Cu", "Cu", "Cu", "Cu", "Cu", "Cu", "Cu", "Cu", "Cu", "Cu", "Cu", "Cu", "Cu", "Cu", "Cu", "Cu", "Cu", "Cu", "Cu", "Cu", "Cu", "Cu", "Cu", "Cu", "Cu", "Cu", "Cu", "Cu", "Cu", "Cu", "Cu"], "cell": [[10.7304, 0.0, 0.0], [0.0, 10.7304, 0.0], [0.0, 0.0, 10.7304]], "positions": [[0.001142, 0.002503, 0.005775], [0.001142, 1.923469, 1.926741], [1.922108, 0.002503, 1.926741], [1.922108, 1.923469, 0.005775], [0.001142, 0.002503, 3.560857], [0.001142, 1.789141, 5.370975], [1.78778, 0.002503, 5.370975], [1.808711, 1.810072, 3.612221], [0.001142, 0.002503, 7.181093], [0.001142, 1.923469, 8.815209], [1.922108, 0.002503, 8.815209], [1.808711, 1.810072, 7.129729], [0.001142, 3.557585, 0.005775], [0.001142, 5.367703, 1.792413], [1.808711, 3.608949, 1.813344], [1.78778, 5.367703, 0.005775], [0.001142, 3.632177, 3.635449], [0.001142, 5.367703, 5.370975], [1.803532, 3.58923, 5.370975], [1.803532, 5.367703, 3.592502], [0.001142, 3.632177, 7.106501], [0.001142, 5.367703, 8.949537], [1.808711, 3.608949, 8.928606], [1.803532, 5.367703, 7.149448], [0.001142, 7.177821, 0.005775], [0.001142, 8.811937, 1.926741], [1.808711, 7.126457, 1.813344], [1.922108, 8.811937, 0.005775], [0.001142, 7.103229, 3.635449], [0.001142, 8.946265, 5.370975], [1.803532, 7.146176, 5.370975], [1.808711, 8.925334, 3.612221], [0.001142, 7.103229, 7.106501], [0.001142, 8.811937, 8.815209], [1.808711, 7.126457, 8.928606], [1.808711, 8.925334, 7.129729], [3.556224, 0.002503, 0.005775], [3.607588, 1.810072, 1.813344], [5.366342, 0.002503, 1.792413], [5.366342, 1.789141, 0.005775], [3.630816, 0.002503, 3.635449], [3.587869, 1.804894, 5.370975], [5.366342, 0.002503, 5.370975], [5.366342, 1.804894, 3.592502], [3.630816, 0.002503, 7.106501], [3.607588, 1.810072, 8.928606], [5.366342, 0.002503, 8.949537], [5.366342, 1.804894, 7.149448], [3.630816, 3.632177, 0.005775], [3.587869, 5.367703, 1.808166], [5.366342, 3.58923, 1.808166], [5.366342, 5.367703, 0.005775], [3.587764, 3.589125, 3.592397], [3.58689, 5.367703, 5.370975], [5.366342, 3.588251, 5.370975], [5.366342, 5.367703, 3.591523], [3.587764, 3.589125, 7.149553], [3.587869, 5.367703, 8.933785], [5.366342, 3.58923, 8.933785], [5.366342, 5.367703, 7.150427], [3.630816, 7.103229, 0.005775], [3.607588, 8.925334, 1.813344], [5.366342, 7.146176, 1.808166], [5.366342, 8.946265, 0.005775], [3.587764, 7.146281, 3.592397], [3.587869, 8.930513, 5.370975], [5.366342, 7.147155, 5.370975], [5.366342, 8.930513, 3.592502], [3.587764, 7.146281, 7.149553], [3.607588, 8.925334, 8.928606], [5.366342, 7.146176, 8.933785], [5.366342, 8.930513, 7.149448], [7.17646, 0.002503, 0.005775], [7.125096, 1.810072, 1.813344], [8.810576, 0.002503, 1.926741], [8.810576, 1.923469, 0.005775], [7.101868, 0.002503, 3.635449], [7.144815, 1.804894, 5.370975], [8.944904, 0.002503, 5.370975], [8.923973, 1.810072, 3.612221], [7.101868, 0.002503, 7.106501], [7.125096, 1.810072, 8.928606], [8.810576, 0.002503, 8.815209], [8.923973, 1.810072, 7.129729], [7.101868, 3.632177, 0.005775], [7.144815, 5.367703, 1.808166], [8.923973, 3.608949, 1.813344], [8.944904, 5.367703, 0.005775], [7.14492, 3.589125, 3.592397], [7.145794, 5.367703, 5.370975], [8.929151, 3.58923, 5.370975], [8.929151, 5.367703, 3.592502], [7.14492, 3.589125, 7.149553], [7.144815, 5.367703, 8.933785], [8.923973, 3.608949, 8.928606], [8.929151, 5.367703, 7.149448], [7.101868, 7.103229, 0.005775], [7.125096, 8.925334, 1.813344], [8.923973, 7.126457, 1.813344], [8.810576, 8.811937, 0.005775], [7.14492, 7.146281, 3.592397], [7.144815, 8.930513, 5.370975], [8.929151, 7.146176, 5.370975], [8.923973, 8.925334, 3.612221], [7.14492, 7.146281, 7.149553], [7.125096, 8.925334, 8.928606], [8.923973, 7.126457, 8.928606], [8.923973, 8.925334, 7.129729]]}}, {"cell": "close-packed stack, pure, with no fault", "dft_version": "0.2.0", "k_mesh": [17, 17, 6], "energy_eV": -159149.63501118048, "stress_GPa": [[0.0188, -0.0, 0.0], [-0.0, 0.0188, -0.0], [0.0, -0.0, -0.026]], "total_site_moment_bohr_magnetons": 0.0, "start_made_by": "the ideal lattice", "start_angstrom": {"symbols": ["Cu", "Cu", "Cu", "Cu", "Cu", "Cu", "Cu", "Cu", "Cu", "Cu", "Cu", "Cu", "Cu", "Cu", "Cu", "Cu", "Cu", "Cu", "Cu", "Cu", "Cu", "Cu", "Cu", "Cu"], "cell": [[5.058642, -0.0, 0.0], [2.529321, 4.380912, 0.0], [0.0, -0.0, 12.391091]], "positions": [[0.0, 0.0, 0.0], [1.26466, 2.190456, 0.0], [2.529321, -0.0, 0.0], [3.793981, 2.190456, 0.0], [1.26466, 0.730152, 2.065182], [2.529321, 2.920608, 2.065182], [3.793981, 0.730152, 2.065182], [5.058642, 2.920608, 2.065182], [2.529321, 1.460304, 4.130364], [3.793981, 3.65076, 4.130364], [5.058642, 1.460304, 4.130364], [6.323302, 3.65076, 4.130364], [3.793981, 2.190456, 6.195546], [2.529321, -0.0, 6.195546], [1.26466, 2.190456, 6.195546], [0.0, -0.0, 6.195546], [5.058642, 2.920608, 8.260728], [3.793981, 0.730152, 8.260728], [2.529321, 2.920608, 8.260728], [1.26466, 0.730152, 8.260728], [6.323302, 3.65076, 10.32591], [5.058642, 1.460304, 10.32591], [3.793981, 3.65076, 10.32591], [2.529321, 1.460304, 10.32591]]}, "relaxed_by_dft_angstrom": {"symbols": ["Cu", "Cu", "Cu", "Cu", "Cu", "Cu", "Cu", "Cu", "Cu", "Cu", "Cu", "Cu", "Cu", "Cu", "Cu", "Cu", "Cu", "Cu", "Cu", "Cu", "Cu", "Cu", "Cu", "Cu"], "cell": [[5.058642, 0.0, 0.0], [2.529321, 4.380912, 0.0], [0.0, 0.0, 12.391091]], "positions": [[-0.0, -0.0, 0.0], [1.26466, 2.190456, 0.0], [2.529321, -0.0, 0.0], [3.793981, 2.190456, 0.0], [1.26466, 0.730152, 2.065182], [2.529321, 2.920608, 2.065182], [3.793981, 0.730152, 2.065182], [5.058642, 2.920608, 2.065182], [2.529321, 1.460304, 4.130364], [3.793981, 3.65076, 4.130364], [5.058642, 1.460304, 4.130364], [6.323302, 3.65076, 4.130364], [3.793981, 2.190456, 6.195546], [2.529321, -0.0, 6.195546], [1.26466, 2.190456, 6.195546], [-0.0, -0.0, 6.195546], [5.058642, 2.920608, 8.260728], [3.793981, 0.730152, 8.260728], [2.529321, 2.920608, 8.260728], [1.26466, 0.730152, 8.260728], [6.323302, 3.65076, 10.32591], [5.058642, 1.460304, 10.32591], [3.793981, 3.65076, 10.32591], [2.529321, 1.460304, 10.32591]]}}, {"cell": "close-packed stack, pure, with a fault", "dft_version": "0.2.0", "k_mesh": [17, 17, 6], "energy_eV": -159149.56436518327, "stress_GPa": [[0.0863, -0.001, 0.0045], [-0.001, 0.0851, -0.0026], [0.0045, -0.0026, -0.3107]], "total_site_moment_bohr_magnetons": 0.0, "start_made_by": "the ideal lattice", "start_angstrom": {"symbols": ["Cu", "Cu", "Cu", "Cu", "Cu", "Cu", "Cu", "Cu", "Cu", "Cu", "Cu", "Cu", "Cu", "Cu", "Cu", "Cu", "Cu", "Cu", "Cu", "Cu", "Cu", "Cu", "Cu", "Cu"], "cell": [[5.058642, -0.0, 0.0], [2.529321, 4.380912, 0.0], [-1.26466, 0.730152, 12.391091]], "positions": [[0.0, 0.0, 0.0], [1.26466, 2.190456, 0.0], [2.529321, -0.0, 0.0], [3.793981, 2.190456, 0.0], [1.26466, 0.730152, 2.065182], [2.529321, 2.920608, 2.065182], [3.793981, 0.730152, 2.065182], [5.058642, 2.920608, 2.065182], [2.529321, 1.460304, 4.130364], [3.793981, 3.65076, 4.130364], [5.058642, 1.460304, 4.130364], [6.323302, 3.65076, 4.130364], [3.793981, 2.190456, 6.195546], [5.058642, 4.380912, 6.195546], [1.26466, 2.190456, 6.195546], [2.529321, 4.380912, 6.195546], [5.058642, 2.920608, 8.260728], [3.793981, 0.730152, 8.260728], [2.529321, 2.920608, 8.260728], [1.26466, 0.730152, 8.260728], [1.26466, 3.65076, 10.32591], [0.0, 1.460304, 10.32591], [3.793981, 3.65076, 10.32591], [2.529321, 1.460304, 10.32591]]}, "relaxed_by_dft_angstrom": {"symbols": ["Cu", "Cu", "Cu", "Cu", "Cu", "Cu", "Cu", "Cu", "Cu", "Cu", "Cu", "Cu", "Cu", "Cu", "Cu", "Cu", "Cu", "Cu", "Cu", "Cu", "Cu", "Cu", "Cu", "Cu"], "cell": [[5.058642, 0.0, 0.0], [2.529321, 4.380912, 0.0], [-1.26466, 0.730152, 12.391091]], "positions": [[2.9e-05, -1.7e-05, 0.003569], [1.264689, 2.190439, 0.003569], [2.52935, -1.7e-05, 0.003569], [3.79401, 2.190439, 0.003569], [1.264682, 0.730139, 2.069665], [2.529342, 2.920595, 2.069665], [3.794003, 0.730139, 2.069665], [5.058663, 2.920595, 2.069665], [2.52933, 1.460299, 4.131481], [3.793991, 3.650755, 4.131481], [5.058651, 1.460299, 4.131481], [6.323312, 3.650755, 4.131481], [3.793972, 2.190461, 6.194429], [5.058632, 4.380917, 6.194429], [1.264651, 2.190461, 6.194429], [2.529311, 4.380917, 6.194429], [5.05862, 2.920621, 8.256245], [3.79396, 0.730165, 8.256245], [2.529299, 2.920621, 8.256245], [1.264639, 0.730165, 8.256245], [1.264631, 3.650777, 10.322341], [-2.9e-05, 1.460321, 10.322341], [3.793952, 3.650777, 10.322341], [2.529292, 1.460321, 10.322341]]}}, {"cell": "close-packed stack, one Sr, with no fault", "k_mesh": [17, 17, 6], "energy_eV": -156070.4701302074, "stress_GPa": [[0.2855, 0.0, -0.0], [0.0, 0.2855, -0.0], [-0.0, -0.0, -0.3102]], "total_site_moment_bohr_magnetons": 0.0, "start_made_by": "the ideal lattice", "start_angstrom": {"symbols": ["Sr", "Cu", "Cu", "Cu", "Cu", "Cu", "Cu", "Cu", "Cu", "Cu", "Cu", "Cu", "Cu", "Cu", "Cu", "Cu", "Cu", "Cu", "Cu", "Cu", "Cu", "Cu", "Cu", "Cu"], "cell": [[5.181678, -0.0, -0.0], [2.590839, 4.487465, -0.0], [0.0, -0.0, 12.692468]], "positions": [[0.0, 0.0, 0.0], [1.29542, 2.243733, -0.0], [2.590839, -0.0, -0.0], [3.886259, 2.243733, -0.0], [1.29542, 0.747911, 2.115411], [2.590839, 2.991643, 2.115411], [3.886259, 0.747911, 2.115411], [5.181678, 2.991643, 2.115411], [2.590839, 1.495822, 4.230823], [3.886259, 3.739554, 4.230823], [5.181678, 1.495822, 4.230823], [6.477098, 3.739554, 4.230823], [3.886259, 2.243733, 6.346234], [2.590839, -0.0, 6.346234], [1.29542, 2.243733, 6.346234], [-0.0, -0.0, 6.346234], [5.181678, 2.991643, 8.461646], [3.886259, 0.747911, 8.461646], [2.590839, 2.991643, 8.461646], [1.29542, 0.747911, 8.461646], [6.477098, 3.739554, 10.577057], [5.181678, 1.495822, 10.577057], [3.886259, 3.739554, 10.577057], [2.590839, 1.495822, 10.577057]]}, "relaxed_by_dft_angstrom": {"symbols": ["Sr", "Cu", "Cu", "Cu", "Cu", "Cu", "Cu", "Cu", "Cu", "Cu", "Cu", "Cu", "Cu", "Cu", "Cu", "Cu", "Cu", "Cu", "Cu", "Cu", "Cu", "Cu", "Cu", "Cu"], "cell": [[5.181678, 0.0, 0.0], [2.590839, 4.487465, 0.0], [0.0, 0.0, 12.692468]], "positions": [[0.0, 0.0, 0.0], [1.29542, 2.243733, 0.0], [2.590839, 0.0, 0.0], [3.886259, 2.243733, 0.0], [1.351049, 0.780029, 2.341078], [2.590839, 2.927408, 2.341078], [3.830629, 0.780029, 2.341078], [5.181678, 2.991643, 2.10346], [2.590839, 1.495822, 4.384154], [3.901124, 3.730972, 4.29448], [5.181678, 1.512987, 4.29448], [6.462232, 3.730972, 4.29448], [3.886259, 2.243733, 6.346234], [2.590839, 0.0, 6.346234], [1.29542, 2.243733, 6.346234], [0.0, 0.0, 6.346234], [5.181678, 2.991643, 8.308314], [3.871393, 0.756494, 8.397988], [2.590839, 2.974478, 8.397988], [1.310285, 0.756494, 8.397988], [6.421468, 3.707437, 10.35139], [5.181678, 1.560057, 10.35139], [3.941888, 3.707437, 10.35139], [2.590839, 1.495822, 10.589009]]}}, {"cell": "close-packed stack, one Sr in layer 1 from a fault", "k_mesh": [17, 17, 6], "energy_eV": -156070.47643455936, "stress_GPa": [[0.1791, 0.0476, 0.0632], [0.0476, 0.2342, -0.0365], [0.0632, -0.0365, -0.0234]], "total_site_moment_bohr_magnetons": 0.0, "start_made_by": "the ideal lattice", "start_angstrom": {"symbols": ["Sr", "Cu", "Cu", "Cu", "Cu", "Cu", "Cu", "Cu", "Cu", "Cu", "Cu", "Cu", "Cu", "Cu", "Cu", "Cu", "Cu", "Cu", "Cu", "Cu", "Cu", "Cu", "Cu", "Cu"], "cell": [[5.181678, -0.0, -0.0], [2.590839, 4.487465, -0.0], [-1.29542, 0.747911, 12.692468]], "positions": [[0.0, 0.0, 0.0], [1.29542, 2.243733, -0.0], [2.590839, -0.0, -0.0], [3.886259, 2.243733, -0.0], [1.29542, 0.747911, 2.115411], [2.590839, 2.991643, 2.115411], [3.886259, 0.747911, 2.115411], [5.181678, 2.991643, 2.115411], [2.590839, 1.495822, 4.230823], [3.886259, 3.739554, 4.230823], [5.181678, 1.495822, 4.230823], [6.477098, 3.739554, 4.230823], [3.886259, 2.243733, 6.346234], [5.181678, 4.487465, 6.346234], [1.29542, 2.243733, 6.346234], [2.590839, 4.487465, 6.346234], [5.181678, 2.991643, 8.461646], [3.886259, 0.747911, 8.461646], [2.590839, 2.991643, 8.461646], [1.29542, 0.747911, 8.461646], [1.29542, 3.739554, 10.577057], [0.0, 1.495822, 10.577057], [3.886259, 3.739554, 10.577057], [2.590839, 1.495822, 10.577057]]}, "relaxed_by_dft_angstrom": {"symbols": ["Sr", "Cu", "Cu", "Cu", "Cu", "Cu", "Cu", "Cu", "Cu", "Cu", "Cu", "Cu", "Cu", "Cu", "Cu", "Cu", "Cu", "Cu", "Cu", "Cu", "Cu", "Cu", "Cu", "Cu"], "cell": [[5.181678, 0.0, 0.0], [2.590839, 4.487465, 0.0], [-1.29542, 0.747911, 12.692468]], "positions": [[-0.009631, 0.005561, -0.000715], [1.319785, 2.229666, -0.004797], [2.583667, 0.027458, 0.004561], [3.858894, 2.236215, 0.004561], [1.356911, 0.778577, 2.33727], [2.595028, 2.923058, 2.33727], [3.830681, 0.779999, 2.348078], [5.184989, 2.989732, 2.091151], [2.588098, 1.497405, 4.399424], [3.903902, 3.729368, 4.290675], [5.186333, 1.516089, 4.287935], [6.461873, 3.72539, 4.287935], [3.899237, 2.24511, 6.350109], [5.186975, 4.475537, 6.350109], [1.284036, 2.250305, 6.364813], [2.586499, 4.489971, 6.322283], [5.156756, 3.006032, 8.379044], [3.886349, 0.747859, 8.396593], [2.611784, 3.006545, 8.360814], [1.292987, 0.722321, 8.360814], [1.299498, 3.673249, 10.359702], [0.059461, 1.525443, 10.359702], [3.886104, 3.739644, 10.583003], [2.533284, 1.529051, 10.354354]]}}, {"cell": "close-packed stack, one Sr in layer 2 from a fault", "k_mesh": [17, 17, 6], "energy_eV": -156070.42318636167, "stress_GPa": [[0.2078, 0.0481, 0.0614], [0.0481, 0.2633, -0.0355], [0.0614, -0.0355, -0.1795]], "total_site_moment_bohr_magnetons": 0.0, "start_made_by": "the ideal lattice", "start_angstrom": {"symbols": ["Cu", "Cu", "Cu", "Cu", "Sr", "Cu", "Cu", "Cu", "Cu", "Cu", "Cu", "Cu", "Cu", "Cu", "Cu", "Cu", "Cu", "Cu", "Cu", "Cu", "Cu", "Cu", "Cu", "Cu"], "cell": [[5.181678, -0.0, -0.0], [2.590839, 4.487465, -0.0], [-1.29542, 0.747911, 12.692468]], "positions": [[0.0, 0.0, 0.0], [1.29542, 2.243733, -0.0], [2.590839, -0.0, -0.0], [3.886259, 2.243733, -0.0], [1.29542, 0.747911, 2.115411], [2.590839, 2.991643, 2.115411], [3.886259, 0.747911, 2.115411], [5.181678, 2.991643, 2.115411], [2.590839, 1.495822, 4.230823], [3.886259, 3.739554, 4.230823], [5.181678, 1.495822, 4.230823], [6.477098, 3.739554, 4.230823], [3.886259, 2.243733, 6.346234], [5.181678, 4.487465, 6.346234], [1.29542, 2.243733, 6.346234], [2.590839, 4.487465, 6.346234], [5.181678, 2.991643, 8.461646], [3.886259, 0.747911, 8.461646], [2.590839, 2.991643, 8.461646], [1.29542, 0.747911, 8.461646], [1.29542, 3.739554, 10.577057], [0.0, 1.495822, 10.577057], [3.886259, 3.739554, 10.577057], [2.590839, 1.495822, 10.577057]]}, "relaxed_by_dft_angstrom": {"symbols": ["Cu", "Cu", "Cu", "Cu", "Sr", "Cu", "Cu", "Cu", "Cu", "Cu", "Cu", "Cu", "Cu", "Cu", "Cu", "Cu", "Cu", "Cu", "Cu", "Cu", "Cu", "Cu", "Cu", "Cu"], "cell": [[5.181678, 0.0, 0.0], [2.590839, 4.487465, 0.0], [-1.29542, 0.747911, 12.692468]], "positions": [[-0.063433, -0.028534, -0.21076], [1.288415, 2.312935, -0.21076], [2.643839, -0.030599, -0.22115], [3.882673, 2.245803, 0.001117], [1.30149, 0.744406, 2.114554], [2.593055, 2.990364, 2.120302], [3.891039, 0.749158, 2.117248], [5.182988, 2.98688, 2.117248], [2.651094, 1.525907, 4.454497], [3.890331, 3.672329, 4.454497], [5.126408, 1.527732, 4.451837], [6.47852, 3.738733, 4.220098], [3.888934, 2.242188, 6.5071], [5.196003, 4.479194, 6.414437], [1.295337, 2.260962, 6.400762], [2.575876, 4.478922, 6.400762], [5.192634, 2.993285, 8.469988], [3.890315, 0.737602, 8.469988], [2.578432, 2.998807, 8.44885], [1.289655, 0.751239, 8.445198], [1.318294, 3.726348, 10.492859], [-0.00214, 1.497057, 10.515361], [3.863866, 3.727742, 10.475325], [2.589872, 1.521121, 10.475325]]}}, {"cell": "close-packed stack, one Sr in layer 3 from a fault", "k_mesh": [17, 17, 6], "energy_eV": -156070.40030069748, "stress_GPa": [[0.2655, 0.0384, 0.0478], [0.0384, 0.3099, -0.0276], [0.0478, -0.0276, -0.3228]], "total_site_moment_bohr_magnetons": 0.0, "start_made_by": "the ideal lattice", "start_angstrom": {"symbols": ["Cu", "Cu", "Cu", "Cu", "Cu", "Cu", "Cu", "Cu", "Sr", "Cu", "Cu", "Cu", "Cu", "Cu", "Cu", "Cu", "Cu", "Cu", "Cu", "Cu", "Cu", "Cu", "Cu", "Cu"], "cell": [[5.181678, -0.0, -0.0], [2.590839, 4.487465, -0.0], [-1.29542, 0.747911, 12.692468]], "positions": [[0.0, 0.0, 0.0], [1.29542, 2.243733, -0.0], [2.590839, -0.0, -0.0], [3.886259, 2.243733, -0.0], [1.29542, 0.747911, 2.115411], [2.590839, 2.991643, 2.115411], [3.886259, 0.747911, 2.115411], [5.181678, 2.991643, 2.115411], [2.590839, 1.495822, 4.230823], [3.886259, 3.739554, 4.230823], [5.181678, 1.495822, 4.230823], [6.477098, 3.739554, 4.230823], [3.886259, 2.243733, 6.346234], [5.181678, 4.487465, 6.346234], [1.29542, 2.243733, 6.346234], [2.590839, 4.487465, 6.346234], [5.181678, 2.991643, 8.461646], [3.886259, 0.747911, 8.461646], [2.590839, 2.991643, 8.461646], [1.29542, 0.747911, 8.461646], [1.29542, 3.739554, 10.577057], [0.0, 1.495822, 10.577057], [3.886259, 3.739554, 10.577057], [2.590839, 1.495822, 10.577057]]}, "relaxed_by_dft_angstrom": {"symbols": ["Cu", "Cu", "Cu", "Cu", "Cu", "Cu", "Cu", "Cu", "Sr", "Cu", "Cu", "Cu", "Cu", "Cu", "Cu", "Cu", "Cu", "Cu", "Cu", "Cu", "Cu", "Cu", "Cu", "Cu"], "cell": [[5.181678, 0.0, 0.0], [2.590839, 4.487465, 0.0], [-1.29542, 0.747911, 12.692468]], "positions": [[-0.004253, 0.002456, -0.157613], [1.283147, 2.250818, -0.059181], [2.5911, -0.013632, -0.053771], [3.898195, 2.250323, -0.053771], [1.235026, 0.716109, 1.897931], [2.588184, 3.059847, 1.897931], [3.942211, 0.715607, 1.897897], [5.180858, 2.992117, 2.129667], [2.587307, 1.497861, 4.230943], [3.885341, 3.740084, 4.229641], [5.178783, 1.496415, 4.23332], [6.475136, 3.741765, 4.23332], [3.945859, 2.274639, 6.566198], [5.184713, 4.420397, 6.566198], [1.239326, 2.276119, 6.571073], [2.592045, 4.486769, 6.334776], [5.178885, 2.993256, 8.618097], [3.901331, 0.739209, 8.521557], [2.594209, 3.009929, 8.514133], [1.281269, 0.735849, 8.514133], [1.309546, 3.729679, 10.57447], [0.015616, 1.488525, 10.57447], [3.87838, 3.744103, 10.590407], [2.581286, 1.501337, 10.552859]]}}], "run_times": ["r²SCAN equation of state in the DFT code (1 atoms): 16 s on 16 vCPUs (Intel Xeon).", "vibrations with the learned potential PET-OMat (108 atoms): 66 s on 16 vCPUs (Intel Xeon).", "search for sites, and vibrations, with the learned potential PET-OMat (108 atoms): 103 s on 16 vCPUs (AMD EPYC).", "r²SCAN relaxation, 4 runs (24 to 108 atoms): 39 to 266 s each on 16 vCPUs (AMD EPYC, Intel Xeon).", "r²SCAN relaxation, 4 runs (24 atoms): 69 to 1,309 s each on 60 vCPUs (AMD EPYC).", "search for states of lower symmetry with the learned potential PET-OMat (24 atoms): 26 s on 16 vCPUs (AMD EPYC)."]}